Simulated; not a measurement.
{"what": "Modifying a surface, as before an etch: added HCl, on bare Si₀.₅Ge₀.₅(100), with buckled dimers (p(2×2))", "coverage": "2 HCl molecules in the cell, which is 1.6 per nm², or 1/4 for each (1×1) cell of the unreconstructed face", "series": "The coverage changes, through 1, 2, 4, 6 and 8 in the cell.", "method": "Plane-wave PAW DFT in our DFT code, with a smooth cutoff centred on 570 eV, a Γ-centred 3×3 mesh, a dipole correction, and Gaussian smearing of 0.02 eV, extrapolated to zero. Slabs and gases were relaxed in r²SCAN+rVV10. RPBE, rev-vdW-DF2 and HSE06 are single points on the r²SCAN+rVV10 structures and lattice, and of those only rev-vdW-DF2 has dispersion. The cell keeps the untreated lattice, so a modified layer can be strained. Energies have no zero-point, thermal or spin–orbit terms, and none is a barrier. Each slab's energy had a search for lower electronic states, spin-polarised ones included (a lighter one in HSE06). Each gas is the lowest of a few shapes, in each functional's own lowest spin, which needn't be the measured ground state.", "starting_surface": "Ge₂₈H₁₆Si₂₈, over 122.5 Å². The slab was cut from the bulk crystal, with 7 atomic layers and an H-capped back. The lowest 2 layers and their H are held. The alloy is one random arrangement, with each layer half Ge and every dimer Si–Ge, whereas Ge gathers at a real face.", "search": "Basin hopping with short anneals, on the learned potentials PET-MAD-XS and PET-MAD-S (1.6), which have no spin, tried 4,106 structures, with the added atoms on the surface, in its bonds and beneath it. The lowest structures with other added elements were also tried here, first on a learned potential. The surface's own atoms could move, but none was added or lost. A structure didn't count if a molecule had come off (but for a hydride that hydrogen bonds hold), if two like added atoms had bonded, if one lay among the held atoms, or if it stood over 6 Å above the starting top. Nor did a plain overlayer beneath which Si and Ge had changed places, though in r²SCAN+rVV10 two such exchanges together lowered the bare face's mean reaction energies with H, F, Cl and Br by 1 to 14% (0.06 to 0.77 eV a cell). DFT calculated 16 of them and relaxed 12, with PET-MAD-S choosing the optimiser's steps. The lowest in this cell needn't be the real surface's form, nor one that it can reach.", "known_errors": "This kind's check against measurements passed for structures, and missed for energies and levels. In r²SCAN+rVV10, 25 bond lengths of adatoms on metals, Si and Ge were off by a mean 1.3% (0.03 Å), and the commonest site was right in all 30 layers, though for I on Ni(100) the lowest structure was a rebuilt one, and not the measured overlayer. It overbound H, O, Cl and I on metals by a mean 12% of the bond to the free atom (0.41 eV in 14 cases, against a mark of 8%), and by 28% in the four with a halogen. On those 14, rev-vdW-DF2 erred by 12% and RPBE by 5%. They take the lowest calculated coverage, which can be below the measured one. In r²SCAN+rVV10, eight changes of a work function, ionisation energy or electron affinity were off by a mean 38% (0.51 eV, against a mark of 25%), and 11 of 12 measured signs were right. The largest error was 87% (2.6 eV), for O on diamond, where the search found a rebuilt layer that the real surface needn't have. No binding energy was checked on a semiconductor. Against nine measured enthalpies of reactions among main-group gases, the bare electronic energies were off by a mean 2% (0.16 eV) in r²SCAN+rVV10, 8% in RPBE, 5% in rev-vdW-DF2 and 2% in HSE06. Against four of tungsten's fluorides, which also lack spin–orbit coupling, r²SCAN+rVV10 overbound by a mean 7% (0.9 eV). Removal energies haven't been checked against measurements, and aren't etch rates. They can jump by several eV between coverages, with how well the hole heals. Of about 1,600 whose remaining atoms another calculation also reached, a fifth were over 10% lower with the rest in its lowest known form. RPBE's removal energies can be far below the others'. In one test each on Si, TiN and HfO₂, relaxing the slabs in RPBE at its own volume raised them by 1, 5 and 19% (up to 0.65 eV), which closed under a fifth of that difference. A second search, twice as hard and from another seed, ended over 0.05 eV a cell above or below the first in 3 of 78 plain overlayers, and in 33 of 76 rebuilt layers. Those 33 differed by a median 3% of the mean reaction energy (0.04 eV), and four by over 10%. On the same structures and one k-point, VASP differed from our DFT code by a mean 0.7% in both 173 reaction energies (0.01 eV) and 100 removal energies (0.03 eV).", "lowest_structure_in_r²SCAN+rVV10": "The added atoms lie on the surface, and break none of its back bonds. Still whole: 0 of the 2 HCl.", "reaction_energies_eV (negative is downhill)": [{"reaction": "HCl(g) → HCl(surface, split or whole)", "mean_from_the_starting_surface": {"r²SCAN+rVV10": -2.47, "RPBE": -1.81, "rev-vdW-DF2": -2.14, "HSE06": -2.27}, "methods_on_its_sign": "they agree", "mean_from_1_to_2_in_the_cell": {"r²SCAN+rVV10": -2.48, "RPBE": -1.86, "rev-vdW-DF2": -2.2, "HSE06": -2.27}}], "taking_off_an_atom": {"about": "The energy to take one atom of the surface into the gas, alone or with ligands from within 5 Å. PET-MAD-S ranked up to 12 unlike atoms that have enough within that reach, mostly with only their own and the nearest others, and DFT relaxed what the easiest of those left behind. That had no further search, so each value is an upper bound on its reaction's energy in this cell. A lone atom was taken from a modified site. Bonds and moves are net changes, since a like atom can drop into the hole. Only these products were tried.", "from_this_surface": [{"leaves_as": "SiCl(g)", "its_unpaired_electrons_in_r²SCAN+rVV10": 1, "energy_eV": {"r²SCAN+rVV10": 5.18, "RPBE": 4.03, "rev-vdW-DF2": 4.62, "HSE06": 4.9}, "methods_on_the_sign": "they agree", "bonds_cut": {"Si–Si": 1, "Ge–Si": 2}, "its_ligands": "It had 1 of its 1 ligand already.", "atoms_tried": 3, "largest_move_of_the_rest_Å": 0.59}, {"leaves_as": "GeH(g)", "its_unpaired_electrons_in_r²SCAN+rVV10": 1, "energy_eV": {"r²SCAN+rVV10": 5.65, "RPBE": 4.76, "rev-vdW-DF2": 5.18, "HSE06": 5.62}, "methods_on_the_sign": "they agree", "bonds_cut": {"Ge–Si": 3, "Ge–H": 1, "Si–H": 1}, "net_bonds_gained_by_the_rest": {"Si–H": 1}, "its_ligands": "It had 1 of its 1 ligand, but by the net change it left 1 of those behind, and took 1 from other atoms.", "atoms_tried": 7, "largest_move_of_the_rest_Å": 2.41}], "from_the_starting_surface": [{"leaves_as": "Si(g)", "its_unpaired_electrons_in_r²SCAN+rVV10": 2, "energy_eV": {"r²SCAN+rVV10": 5.72, "RPBE": 4.77, "rev-vdW-DF2": 5.21, "HSE06": 5.53}, "methods_on_the_sign": "they agree", "bonds_cut": {"Ge–Si": 3}, "atoms_tried": 8, "largest_move_of_the_rest_Å": 0.72}, {"leaves_as": "Ge(g)", "its_unpaired_electrons_in_r²SCAN+rVV10": 2, "energy_eV": {"r²SCAN+rVV10": 5.24, "RPBE": 4.19, "rev-vdW-DF2": 4.74, "HSE06": 4.98}, "methods_on_the_sign": "they agree", "bonds_cut": {"Ge–Ge": 3, "Ge–Si": 1}, "net_bonds_gained_by_the_rest": {"Ge–Si": 1}, "atoms_tried": 8, "largest_move_of_the_rest_Å": 2.6}]}, "the_modified_layer": {"about": "All in r²SCAN+rVV10, as means over each group. For the surface's own atoms, two numbers are the values before and after the modification. Bonds are judged by distance. A back bond joins two of the starting surface's atoms, other than H and terminal groups, and counts as broken once it's 25% longer or another atom has gone into it. ICOHP (more negative for a stronger covalent bond, and not a bond energy) and the bond order ICOBI come from our DFT code's own, still provisional projection, and compare only between bonds of the same elements. Bader's charges are left out where their basins are in doubt. Löwdin's depend on the projection, and show only trends.", "added_atoms": [{"atoms": "2 Cl, bonded to 1 Si", "height_over_those_Å": 1.88, "Bader_charge_e": -0.79, "Löwdin_charge_e": -0.24, "Cl–Si": {"length_Å": 2.085, "ICOHP_eV": -6.87, "ICOBI": 0.87}}, {"atoms": "1 H, bonded to 1 Ge", "height_over_those_Å": 1.44, "Bader_charge_e": -0.28, "Löwdin_charge_e": 0.01, "H–Ge": {"length_Å": 1.532, "ICOHP_eV": -6.09, "ICOBI": 0.94}}, {"atoms": "1 H, bonded to 1 Si", "height_over_those_Å": 1.46, "Bader_charge_e": -0.66, "Löwdin_charge_e": -0.03, "H–Si": {"length_Å": 1.491, "ICOHP_eV": -6.07, "ICOBI": 0.93}}], "lowest_and_highest_added_atom_over_the_starting_top_Å": [0.96, 1.5], "mean_distance_to_the_nearest_like_added_atom_Å": {"Cl": 7.61, "H": 4.06}, "the_surface's_atoms": [{"atoms": "1 Ge, bonded to 1 H of the added atoms", "rise_Å": -0.36, "Bader_charge_e": [-0.03, 0.11], "change_of_Löwdin_charge_e": 0.21, "back_bonds_an_atom": {"before": 3.0, "kept": 3.0}, "kept_back_bonds": {"to": "Si", "length_Å": [2.468, 2.419], "ICOHP_eV": [-4.84, -5.2], "ICOBI": [0.909, 0.899]}}, {"atoms": "2 Si, bonded to 1 Cl of the added atoms", "rise_Å": 0.46, "Bader_charge_e": [0.11, 0.91], "change_of_Löwdin_charge_e": 0.14, "back_bonds_an_atom": {"before": 3.0, "kept": 3.0}, "kept_back_bonds": {"to": "Ge, Si", "length_Å": [2.385, 2.42], "ICOHP_eV": [-5.57, -5.16], "ICOBI": [0.984, 0.872]}}, {"atoms": "1 Si, bonded to 1 H of the added atoms", "rise_Å": 0.42, "Bader_charge_e": [-0.15, 0.71], "change_of_Löwdin_charge_e": -0.05, "back_bonds_an_atom": {"before": 3.0, "kept": 3.0}, "kept_back_bonds": {"to": "Ge, Si", "length_Å": [2.37, 2.388], "ICOHP_eV": [-5.58, -5.3], "ICOBI": [0.986, 0.907]}}], "broken_back_bonds_in_the_cell": 0}, "levels_eV": {"about": "The edges are the highest filled and lowest empty levels on the mesh, from the vacuum over the top face. The whole slab's are often states of its untreated back, so the upper half's take only levels with a third or more of their weight above about the starting slab's middle, and can jump by 1 eV or more as a level crosses that share. They are a thin slab's, which may be surface states, and aren't the bulk's ionisation energy or electron affinity.", "edges": {"r²SCAN+rVV10": {"before": {"whole_slab": [-5.28, -4.82], "upper_half": [-5.28, -4.82]}, "after": {"whole_slab": [-5.46, -4.91], "upper_half": [-5.46, -4.91]}}, "HSE06": {"before": {"whole_slab": [-5.42, -4.61], "upper_half": [-5.42, -4.61]}, "after": {"whole_slab": [-5.61, -4.72], "upper_half": [-5.61, -4.72]}}}, "rise_of_the_vacuum_level_over_the_held_atoms'_potential": {"r²SCAN+rVV10": 0.26, "RPBE": 0.3, "rev-vdW-DF2": 0.3, "HSE06": 0.31}}, "other_structures": {"others_that_r²SCAN+rVV10_relaxed_to_within_0.01_to_0.2_eV_a_cell": 5, "some_with_other_sites_or_bonds (which needn't be the next lowest)": [{"r²SCAN+rVV10_energy_above_this_one_eV_a_cell": 0.07, "added_atoms": "2 Cl bonded to 1 Si; 2 H bonded to 1 Si. Broken bonds of the surface's own: 0."}, {"r²SCAN+rVV10_energy_above_this_one_eV_a_cell": 0.67, "added_atoms": "2 Cl bonded to 1 Si; 2 H bonded to 1 Si. Broken bonds of the surface's own: 2. New ones: 2."}]}, "structure": {"about": "Relaxed in r²SCAN+rVV10, in Cartesian Å, and without its 48 deepest atoms.", "cell": [[11.067, 0.0, 0.0], [0.0, 11.067, 0.0], [0.0, 0.0, 29.0]], "added": ["Cl 11.05 5.54 13.03", "Cl 5.53 10.78 12.95", "H 8.37 8.11 12.57", "H 0.26 10.88 12.50"], "others": ["Ge 3.09 2.22 11.60", "Ge 7.86 3.23 11.52", "Ge 8.77 7.76 11.13", "Si 4.92 0.55 11.13", "Si 10.47 6.01 11.10", "Si 0.44 10.67 11.03", "Ge 2.16 8.96 10.69", "Si 6.20 4.77 10.66", "Ge 4.07 3.94 10.07", "Ge 6.84 1.48 10.02", "Si 9.72 9.61 9.92", "Ge 9.55 4.16 9.89", "Ge 1.27 6.88 9.89", "Si 1.51 1.36 9.88", "Si 6.97 6.83 9.83", "Si 4.17 9.82 9.79", "Ge 8.30 0.02 8.66", "Si 0.03 2.76 8.61", "Si 5.55 8.29 8.60", "Ge 2.77 5.43 8.59", "Ge 5.57 2.78 8.42", "Si 2.73 0.04 8.37", "Si 8.31 5.53 8.36", "Ge 11.04 8.38 8.36"]}, "run_times": ["r²SCAN+rVV10 relaxation of the starting surface in our DFT code, with other functionals' single points (72 atoms): 2,432 s on 16 vCPUs (Intel Xeon).", "r²SCAN+rVV10 relaxations of a gas in our DFT code, with other functionals' single points, 5 runs (1 to 2 atoms): 291 to 582 s each on 8 vCPUs (AMD EPYC).", "relaxations with the treatment undone, on the learned potential PET-MAD-S (1.6): 27 s on 16 vCPUs (Intel Xeon).", "r²SCAN+rVV10 relaxations of the surfaces that products leave behind, in our DFT code, with other functionals' single points, 3 runs (71 to 74 atoms): 5,473 to 23,356 s each on 16 vCPUs (AMD EPYC, Intel Xeon).", "HSE06 single points in our DFT code, from r²SCAN+rVV10's states (71 atoms): 4,249 s on 32 vCPUs (AMD EPYC 9755).", "basin hopping on the learned potentials PET-MAD-XS and PET-MAD-S (1.6), 2 runs (76 atoms): 483 to 672 s each on 16 vCPUs (AMD EPYC, Intel Xeon).", "r²SCAN+rVV10 relaxations of a coverage's candidates in our DFT code, with other functionals' single points (76 atoms): 8,411 s on 16 vCPUs (Intel Xeon).", "relaxations with a learned potential, and not DFT (76 atoms): 1 s on one shared H100.", "HSE06 single points in our DFT code, from r²SCAN+rVV10's states, 2 runs (74 to 76 atoms): 44 to 123 s each on one H100."]}